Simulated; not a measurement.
{"formula": "Li15Nb16O48", "space_group": "R3", "property": "magnetic ground state among collinear orders", "method": {"name": "r²SCAN", "program": "dft", "known_error": "On oxides and halides that come out as metals without a U in our tests, it told rightly whether a magnet has a net moment or is an antiferromagnet in 25 of 44, and gave moments to 32 of 38 that have no magnetic order. Its competing phases and elements may have used any of our builds. Put on one zero, their energies agreed within 0.13 meV per atom in nine of ten, but about one magnetic run in fifty ended in another state."}, "notes": ["The moments are spins alone, and a site's is that within a sphere whose radius is about 0.4 of its atom's shortest bond.", "A label such as O8 counts that element's sites, in the structure's order.", "Without a U, r²SCAN can turn an insulating oxide or halide with moments into a metal.", "r²SCAN can give a metal moments that are too large, or that the real one lacks, and can choose the wrong order."], "caution": "Some of these results are doubtful; see the notes after them.", "values": {"magnetic_order": "ferromagnetic", "kind_of_order_is_decided_in_this_method": true, "net_moment_μB_per_formula_unit": 1.0, "magnetisation_T": 0.014, "site_moments_μB": {"O8": 0.08, "O9": 0.04, "O13": 0.08}, "spin_polarisation_at_fermi_level_percent": -79, "whole_band_gap_of_the_insulating_spin_eV": 4.0, "list_of_orders": [{"order": "parallel spins", "energy_meV_per_magnetic_atom": 0}, {"order": "no moments", "energy_meV_per_magnetic_atom": 5.0}]}, "structure": {"cell": {"a": 10.285, "c": 27.79}, "sites": [["Li", "3a", 0, 0, 0], ["Li", "3a", 0, 0, 0.2489], ["Li", "3a", 0, 0, 0.4978], ["Li", "9b", 0.0004, 0.4997, 0.248], ["Li", "9b", 0.0021, 0.5014, 0.7472], ["Li", "9b", 0.003, 0.5005, 0.9971], ["Li", "9b", 0.1654, 0.3316, 0.8311], ["Nb", "3a", 0, 0, 0.1393], ["Nb", "3a", 0, 0, 0.389], ["Nb", "3a", 0, 0, 0.6391], ["Nb", "3a", 0, 0, 0.8885], ["Nb", "9b", 0.0017, 0.5009, 0.6391], ["Nb", "9b", 0.0067, 0.5042, 0.3885], ["Nb", "9b", 0.1671, 0.334, 0.2224], ["Nb", "9b", 0.1656, 0.3324, 0.4723], ["O", "9b", 0.0033, 0.3152, 0.0234], ["O", "9b", 0.0043, 0.6893, 0.2736], ["O", "9b", 0.003, 0.6896, 0.7733], ["O", "9b", 0.005, 0.1898, 0.2742], ["O", "9b", 0.005, 0.3156, 0.5245], ["O", "9b", 0.0052, 0.8147, 0.0244], ["O", "9b", 0.0052, 0.8161, 0.5238], ["O", "9b", 0.0102, 0.2033, 0.775], ["O", "9b", 0.0151, 0.851, 0.6878], ["O", "9b", 0.0163, 0.1602, 0.4408], ["O", "9b", 0.0173, 0.1612, 0.9404], ["O", "9b", 0.0172, 0.8553, 0.1905], ["O", "9b", 0.1695, 0.0223, 0.1064], ["O", "9b", 0.1713, 0.0227, 0.6066], ["O", "9b", 0.1716, 0.1484, 0.3572], ["O", "9b", 0.172, 0.1489, 0.857]], "relaxed_in": "r²SCAN", "starting_structure": "a calculated one from the Materials Project"}, "ground_state": {"method": "r²SCAN", "program": "dft", "energy_above_hull_meV_per_atom": 24}, "notes_on_the_results": {"notes": ["By their coarse meshes of k-points, the list's energies can be several meV off.", "The polarisation is averaged over about 0.1 eV, and is negative since it favours the minority spin.", "This is the lowest state found from 12 collinear starts. The list's distances and energies, per magnetic atom, are from rougher runs with fewer k-points, on the structure relaxed from parallel spins. With the two compared states relaxed and with the full k-points, the best other state lies 4.6 meV per magnetic atom higher. The atoms that count as magnetic here are 1/8 of the O.", "The ground state's Fermi level lies less than 0.1 eV below a gap of about 3.9 eV, with 1 hole between them for every 79 atoms. A functional without exact exchange, or a high symmetry, can spread out a carrier that the real crystal traps. It is a half-metal, with its gap in the majority spin. The polarisation's average reaches an edge of that gap, so the polarisation isn't a half-metal's 100% in the other spin, and the crystal may only be near one."]}}